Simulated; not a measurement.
{"formula": "Ca2MgBi2", "space_group": "Ibam", "property": "refractive index and optical absorption", "method": {"name": "r²SCAN+rVV10 by independent particles, moved to HSE06's gap, without excitons, local fields, phonons or spin–orbit coupling", "program": "dft", "known_error": "In our test on PbTe, whose gap spin–orbit coupling nearly closes, this method falsely made it a solar cell of 28% efficiency."}, "notes": ["If p, d or f levels of Bi form a band edge, spin–orbit coupling mixes them, which can brighten a weak or forbidden transition, though not one that parity forbids, and can shrink the spread between polarisations.", "The onsets share the error of HSE06's gap. In our tests on 56 compounds of Tl, Pb or Bi, HSE06 without spin–orbit coupling missed the measured gap by 0.5 eV on average, and was usually too wide.", "The remaining notes are on the crystal's structure and ground state.", "The ground state's two gaps alone don't show whether spin–orbit coupling has inverted the bands.", "Without spin–orbit coupling, the gap in r²SCAN+rVV10 of a compound of Pb, Bi or Po can be far wider than the real one, as it is in PbTe and Bi₂Te₃.", "With spin–orbit coupling a gap in r²SCAN+rVV10 is usually too narrow, unless the bands are inverted, so it needn't be nearer the real one than the gap without."], "caution": "Some of these results are doubtful; see the notes after them.", "structure": {"cell": {"a": 7.472, "b": 12.992, "c": 6.551}, "sites": [["Ca", "8j", 0.1703, 0.3643, 0], ["Mg", "4a", 0, 0, 0.25], ["Bi", "8j", 0.2403, 0.1213, 0]], "relaxed_in": "r²SCAN+rVV10", "starting_structure": "a calculated one from the Alexandria database"}, "values": {"refractive_index_at_long_wavelengths": 3.24, "electronic_permittivity": 10.5, "refractive_index_at_589_nm": 4.31, "refractive_index_at_589_nm_by_polarisation": {"along a": 4.36, "along b": 4.21, "along c": 4.37}, "birefringence_at_long_wavelengths": 0.071, "birefringence_at_589_nm": 0.157, "abbe_number": null, "onset_of_direct_absorption_at_1_per_μm_eV": 1.59, "onset_above_band_gap_eV": 0.34, "onset_of_direct_absorption_at_10_per_μm_eV": 2.12, "direct_absorption_at_589_nm_per_μm": 9.4, "efficiency_of_an_ideal_solar_cell_0.5_μm_thick_by_direct_absorption_percent": 23.2}, "ground_state": {"method": "r²SCAN+rVV10", "program": "dft", "energy_above_hull_meV_per_atom": 51, "magnetic_order": "none"}, "notes_on_the_results": {"notes": ["Spin–orbit coupling takes much of HSE06's gap, so this spectrum, which lacks it, may be far from the real one.", "Every transition is moved up by 0.17 eV, which makes the least direct gap 1.25 eV, as in HSE06. That is also its band gap.", "The transition across r²SCAN+rVV10's least direct gap, at Γ, is forbidden or nearly so: its Kane energy 2|p|²/m is under 0.01 eV. The first transition at that point whose mean Kane energy is 1 eV or more lies 0.20 eV higher.", "Direct absorption that is under 1 per μm, but can still matter in a thick piece, begins at the least direct gap of 1.25 eV.", "Some polarisation reaches 1 per μm at 1.48 eV, and at 1.80 eV all of them do, a spread of 0.31 eV. By axis, it is first reached at 1.80 eV along a, 1.60 eV along b and 1.48 eV along c.", "Up to 8 eV, the mean ε₂, smoothed by 0.1 eV, has a peak of 20 at 3.4 eV.", "Light of 589 nm lies above the direct gap, so the index there is the real part of a complex one, which we haven't tested and which can change fast with the wavelength. The mean index rises by 0.4118 from 656 to 486 nm, for an Abbe number of 8.1, which doesn't count, since the crystal absorbs at or near those wavelengths.", "Sunlight (AM1.5G) offers 37.6 mA/cm² above the band gap of 1.25 eV, of which a film 500 nm thick on a mirror, with no reflection at its front, absorbs 26.7. With only the radiative loss of a perfect absorber with that gap, a film's efficiency would be 23.2%.", "Spin–orbit coupling, which is left out, narrows the least direct gap by 0.51 eV, and may move the onsets by as much. The absorption at 589 nm could then be much stronger. A solar cell's efficiency could be far from this one.", "The remaining notes are on the crystal's structure and ground state.", "The crystal lies 51 meV per atom above another structure of this formula, one from OQMD in space group Cmc2_1."]}, "run_times": {"this_property": ["HSE06 single point with band energies (10 atoms, 4×4×4 k-mesh, bands at 1 k-point): 40 s on 16 vCPUs (Intel Xeon).", "r²SCAN+rVV10 single point with independent-particle optics (10 atoms, 72 k-points, 36-point k-mesh for the optics, 136 bands, k·p interpolation between the k-points): 96 s on 4 vCPUs (Intel Xeon).", "r²SCAN+rVV10 single point with independent-particle optics (10 atoms, 72 k-points, 1 k-point for the optics, 37 empty bands): 57 s on 4 vCPUs (Intel Xeon).", "Together these used 21 vCPU-minutes."]}}